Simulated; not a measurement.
{"formula": "MnCrN2", "space_group": "P6_3/mmc", "property": "magnetic moments under pressure", "method": {"name": "r²SCAN, from cells of slightly less and more volume with the shape and atoms relaxed, at 0 K", "program": "dft", "known_error": "In our tests of r²SCAN on three strongly magnetic metals, the net moment's fall with pressure was within 12% of the measured one in two of them, but three times too small in YFe₂, and in 29 crystals whose d ln m/d ln V was 1 or more, another meta-GGA found no magnetic order in half, and typically differed by a factor of two in the rest."}, "notes": ["r²SCAN can give V, Cr or Mn moments that are too large, or that the real metal lacks, and may then make it far too soft. In one test, on ten metals in which a third or more of the atoms were of those elements and had at least 1 μB, three bulk moduli were 24 to 43% below the measured ones, and the rest within 18%.", "The remaining notes are on the crystal's structure and ground state.", "A non-collinear magnetic order, of which none was calculated, may be lower.", "r²SCAN can give a metal moments that are too large, or that the real one lacks, and can choose the wrong order."], "caution": "The crystal's structure or ground state is in some doubt; see the notes after the results.", "structure": {"cell": {"a": 2.815, "c": 10.374}, "sites": [["Mn", "2a", 0, 0, 0], ["Cr", "2b", 0, 0, 0.25], ["N", "4f", "1/3", "2/3", 0.1315]], "relaxed_in": "r²SCAN", "starting_structure": "a guess, made by putting other elements into another crystal's structure, and relaxing or resizing it with learned potentials"}, "values": {"log_moment_slope_with_log_volume": 1.47, "hydrostatic_bulk_modulus_GPa": 204}, "ground_state": {"method": "r²SCAN", "program": "dft", "energy_above_hull_meV_per_atom": 230, "magnetic_order": "antiferromagnetic"}, "notes_on_the_results": {"notes": ["With 2% less and more volume (steps of 0.02 in ln V), and the shape and atoms relaxed, in the same magnetic order, the pressure changes by +4.22 and −3.95 GPa, which is a bulk modulus of 204 GPa. Each 1% of volume changes a by 0.37% and c by 0.26%.", "The integral of the spin density's size, which is 1.45 μB per atom, changes by −3.07% when squeezed and by +2.81% when stretched, so d ln m/d ln V is 1.47.", "The remaining notes are on the crystal's structure and ground state.", "Another structure of this formula, one from the Materials Project in space group Pna2_1, lies 56 meV per atom below the crystal.", "In its magnetic order, a distortion strains the crystal by up to 1.8% and shifts atoms by up to 0.03 Å, which is averaged out in the structure that is given."]}, "run_times": {"this_property": ["r²SCAN relaxation in a fixed cell, 6 runs (16 atoms, 648 k-points, spin-polarised): from 12 s to 50 s (both of those: 3 steps) on 16 vCPUs, summing to 3.3 min."]}}